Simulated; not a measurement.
{"formula": "PbTe", "space_group": "I4/mmm", "property": "Bader charges", "method": {"name": "r²SCAN+rVV10, with Bader's analysis of the density", "program": "our DFT code", "known_error": "In our tests on over 100 crystals, our DFT code's and VASP's mean charges of an element differed by 0.01 e in the median, and by about 0.3 e at most, in perchlorates, where our DFT code's match a calculation with all the electrons."}, "notes": ["A Bader charge is not an oxidation state: in a salt it's usually smaller, and in an alloy it also counts how the atoms share the space.", "Our own script averages the atoms' charges, and gives any maximum of the density on a bond between two like atoms of a non-metal or metalloid to those atoms.", "The values leave out spin–orbit coupling.", "The remaining notes are on the crystal's structure and ground state.", "Without spin–orbit coupling, the gap in r²SCAN+rVV10 of a compound of Pb, Bi or Po can be far wider than the real one, as it is in PbTe and Bi₂Te₃.", "With spin–orbit coupling a gap in r²SCAN+rVV10 is usually too narrow, so it needn't be nearer the real one than the gap without."], "values": {"mean_charges_e": {"Pb": 0.7, "Te": -0.7}, "mean_basin_volumes_Å3": {"Pb": 30.6, "Te": 42.2}}, "structure": {"cell": {"a": 4.616, "c": 13.652}, "sites": [["Pb", "4e", 0, 0, 0.1415], ["Te", "4e", 0, 0, 0.3598]], "relaxed_in": "r²SCAN+rVV10", "starting_structure": "a calculated one from the Alexandria database"}, "ground_state": {"method": "r²SCAN+rVV10", "program": "our DFT code", "energy_above_hull_meV_per_atom": 105, "magnetic_order": "none"}, "notes_on_the_results": {"notes": ["The remaining notes are on the crystal's structure and ground state.", "The crystal lies 105 meV per atom above another structure of this formula, a measured one (COD 9011358) in space group Fm-3m.", "Spin–orbit coupling takes the ground state's density of states at the Fermi level from 0.00 to 0.05 per eV per atom."]}, "run_times": {"this_property": ["Our DFT code, r²SCAN+rVV10 single point with Bader charges (4 atoms, 256 k-points): 9 s on 4 vCPUs (AMD EPYC)."]}}